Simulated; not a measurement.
{"step": "Zn(acac)* → Zn* + acac*", "abbreviations": {"acac": "acetylacetonate, C5H7O2"}, "face": "Ru(0001)", "about": "Part of a network of reactions for the thermal atomic layer deposition of Ru on itself. The slab was cut from the crystal at rev-vdW-DF2's lattice (a = 2.711, c = 4.276 Å), and is 6.4 Å thick, with its lowest 50% of atoms held. In rev-vdW-DF2's tests of this slab with Cl, CO and an adatom, a finer k-mesh than the energies' moved an energy of adsorption by up to 0.01 eV (0.5%), a wider cell (where the site was the same) by 0.01 eV (0.6%), and more held layers by 0.07 eV (3.3%), where the percentages are of those energies' mean size.", "method": "Plane-wave PAW DFT in our DFT code. rev-vdW-DF2 made the structures and vibrations, from starts that learned potentials proposed, and r²SCAN+rVV10, optB88-vdW and RPBE are single points on those structures. optB88-vdW is close kin to rev-vdW-DF2, so their agreement shows little, and RPBE has no dispersion, so it binds large fragments too weakly. A star marks what is adsorbed. Each fragment is alone in its cell on a clean face, where a film that grows is crowded and rough. Energies are electronic, with no zero-point energy unless they say so. The slab is Ru64, with its lowest 32 atoms held, in a cell of 1.02 nm² by 25 Å, with a dipole correction. Its k-mesh is 2×2 shifted for structures and 3×3 shifted for energies, which are extrapolated from a Gaussian smearing of 0.2 eV. Each energy had a search for lower electronic states. rev-vdW-DF2's also tested for a magnet, and the other methods have spin only where it found one. Wavenumbers are with the slab held still, so by the reduced mass the stretch of a bond to one of its atoms is too low, by up to about half where that atom is much the lighter. Reactants and products are each at their lowest found, and apart, from runs that aren't among those timed here. Atoms count as bonded within 1.22 times the sum of their covalent radii plus 0.1 Å, and hollows of different stacking aren't told apart.", "search": "The learned potential PET-MAD began 32 scans, and refined the lowest, which it also tried at 24 other places. Another learned potential climbed from 32 copies of the lowest tops. DFT tried 3 of the lowest paths, and a lower one may exist. Moves between sites and conformers are taken to be faster than the step. One calculator jumped between all these structures, which is the likely cause of any warning on its trajectory's energy.", "known_errors": ["Against 15 barriers of small molecules on Ru, Rh, Ir and NiAl, derived from measurements (three are those of functionals that match molecular beams, one of them RPBE), the mean absolute error was 0.41 eV (46% of the mean size) in rev-vdW-DF2, 0.50 (55%) in r²SCAN+rVV10, 0.35 (39%) in optB88-vdW and 0.16 (18%) in RPBE. On average rev-vdW-DF2 put the 7 from the gas 0.56 eV (77%) too low, the 5 splittings on the surface 0.29 eV (31%) too low and the 3 recombinations 0.28 eV (22%) too high. In rev-vdW-DF2, 29 differences between them of over 0.2 eV (0.87 on average) were 58% off, and 86% had the right sign. So rev-vdW-DF2 missed our pass mark (0.2 eV and 25%, with differences under 50% off and 85% right in sign). RPBE met it. Trends between faces are barely tested. No measured case had a halogen, a precursor or a large ligand, or was on Mo or a silicide.", "In all 26 whole reactions that were checked against tabulated enthalpies (of metal halides, carbonyls and RuO₄), all four methods put the way from the gaseous precursor to the film too far uphill, by a mean 1.6 to 1.9 eV a molecule (47% to 57% of the mean size). Their spread doesn't show this error, and how it's shared among the steps is unknown.", "A random 162 steps were searched again on PET-MAD alone, about three times as hard and from another seed. In rev-vdW-DF2 its top was over 0.1 eV lower (about 14% of a typical barrier) in 24, and that much higher in 11. Only 10 of the lower ones were converged saddles that lead to the products, and those were at most 0.5 eV lower.", "As a test of the program alone, VASP made r²SCAN+rVV10 single points on the same structures for 1099 steps of smaller fragments without spin. Its barriers differed from our DFT code's by a mean 0.004 eV (0.6% of their mean size), and by at most 0.03."], "outcome": "The top is a saddle that was converged on DFT's forces, with a negative curvature along its mode. DFT relaxations from its two sides gave the structures before and after it. Those could stop at 0.05 eV/Å, so either may be a shelf and no true minimum.", "top_above_the_reactants_eV": {"rev-vdW-DF2": 0.1, "r²SCAN+rVV10": 0.39, "optB88-vdW": 0.03, "RPBE": 0.03, "range": "0.36 eV, 262% of their mean size (0.36 eV without RPBE)"}, "reaction_energy_eV": {"rev-vdW-DF2": -0.33, "r²SCAN+rVV10": -0.04, "optB88-vdW": -0.37, "RPBE": -0.46, "range": "0.42 eV, 140% of their mean size (0.33 eV without RPBE)", "signs": "agree"}, "rates": {"about": "By transition-state theory, at kT/h over the highest in free energy of the top and the two sides, with no tunnelling, diffusion or count of equivalent paths. Where two fragments meet, a constant is per site, and is to be multiplied by both coverages. The adsorbate's atoms vibrate harmonically on a rigid slab, with imaginary modes and those under 50 cm⁻¹ raised to that, which understates the entropy of what is loosely bound.", "°C": [200, 300, 400], "forward": {"rev-vdW-DF2_zero_point_change_to_the_top_eV": 0.03, "rev-vdW-DF2_prefactor_over_the_top_at_300_°C_per_s": "4.5e+12", "log10_rate_constant_per_s": {"rev-vdW-DF2": [11.2, 11.4, 11.6], "r²SCAN+rVV10": [8.1, 8.9, 9.5], "optB88-vdW": [12.0, 12.1, 12.2], "RPBE": [12.0, 12.1, 12.2], "range": [3.9, 3.2, 2.7], "range_without_RPBE": [3.9, 3.2, 2.7]}}, "backward": {"rev-vdW-DF2_zero_point_change_to_the_top_eV": -0.03, "rev-vdW-DF2_prefactor_over_the_top_at_300_°C_per_s": "5.5e+12", "log10_rate_constant_per_s": {"rev-vdW-DF2": [8.4, 9.2, 9.7], "r²SCAN+rVV10": [8.3, 9.1, 9.7], "optB88-vdW": [8.8, 9.5, 10.0], "RPBE": [7.8, 8.7, 9.3], "range": [1.0, 0.8, 0.7], "range_without_RPBE": [0.5, 0.4, 0.3]}}}, "in_rev-vdW-DF2": {"apart": {"Zn(acac)*": "Zn to 3 Ru; H to 1 Ru (×2); O to 1 Ru (×2); C to 1 Ru", "Zn*": "Zn to 3 Ru", "acac*": "C to 1 Ru (×2); O to 2 Ru (×2); C to 2 Ru"}, "along_the_path": {"before": {"eV_against_the_top_on_the_structures_mesh": -0.09, "parting_Zn1–O7_Å": 2.11, "bonded": "Zn to 3 Ru; C to 1 Ru (×3); O to 1 Ru (×2)"}, "top": {"eV_against_the_top_on_the_structures_mesh": 0.0, "parting_Zn1–O7_Å": 2.32, "bonded": "Zn to 3 Ru; C to 1 Ru (×3); O to 2 Ru; O to 1 Ru"}, "after": {"eV_against_the_top_on_the_structures_mesh": -0.19, "parting_Zn1–O7_Å": 3.75, "bonded": "Zn to 3 Ru; C to 1 Ru (×2); O to 2 Ru (×2); C to 2 Ru"}}, "at_the_top": {"bonds_to_the_slab_Å": {"Zn1–Ru(s)": [2.6, 2.66, 2.71], "C6–Ru(s)": [2.15], "O7–Ru(s)": [2.26, 2.28], "C8–Ru(s)": [2.42], "C10–Ru(s)": [2.21], "O15–Ru(s)": [2.18]}, "own_bonds_Å": {"C2–C6": 1.51, "C6–O7": 1.41, "C6–C8": 1.46, "C8–C10": 1.44, "C10–C11": 1.51, "C10–O15": 1.38}, "bader_charge_e": -0.74, "bader_charges_e": {"Zn1": 0.46, "C2": 0.03, "C6": 0.38, "O7": -1.02, "C8": -0.12, "C10": 0.45, "C11": 0.03, "O15": -1.05}, "work_function_eV": {"clean": 5.3, "with_it": 4.32}, "d_band_centre_of_the_bonded_atoms_when_clean_eV": -1.46, "largest_move_of_a_slab_atom_Å": 0.07, "wavenumbers_cm-1": "26 61 81 118 135 153 172 184 222 235 242 259 284 322 360 376 458 469 546 634 776 802 858 922 980 994 1001 1050 1139 1189 1237 1342 1344 1389 1397 1406 1421 1422 2887 2895 2938 2960 3011 3012 3045", "structure_Å": "Zn1 0.00 0.00 2.10; C2 2.33 -3.70 3.04; H3 2.13 -3.28 4.04; H4 3.34 -3.38 2.73; H5 2.33 -4.80 3.11; C6 1.30 -3.22 2.06; O7 1.39 -1.84 1.81; C8 -0.04 -3.80 2.16; H9 -0.04 -4.80 2.61; C10 -1.34 -3.18 2.14; C11 -2.43 -3.77 3.00; H12 -2.36 -4.87 3.04; H13 -2.35 -3.36 4.02; H14 -3.42 -3.50 2.60; O15 -1.47 -1.83 1.92; Ru(s) 1.49 0.85 0.00; Ru(s) 0.14 -1.55 -0.05; Ru(s) -1.26 0.85 0.00; Ru(s) 1.47 -3.92 0.03; Ru(s) 2.79 -1.55 0.04; Ru(s) -1.24 -3.93 0.06; Ru(s) -2.57 -1.56 0.05"}}, "doubts": ["Some of these results are doubtful; see the notes after them."], "notes_on_the_results": {"doubts": ["On a rigid slab the saddle has no imaginary mode, so its lowest one is left out of the rates."]}, "run_times": ["a search for a fragment's poses with the learned potential PET-MAD (79 atoms): 771 s on 16 vCPUs (Intel Xeon).", "a search for a step's saddles with the learned potential PET-MAD (79 atoms): 970 s on 16 vCPUs (AMD EPYC).", "rev-vdW-DF2 search for a saddle and its ends in our DFT code, with the learned potential PET-MAD choosing the steps, 2 runs (79 atoms): 2,347 to 2,632 s each on 16 vCPUs (Intel Xeon).", "rev-vdW-DF2 relaxation of a slab in our DFT code (64 atoms): 29 s on 16 vCPUs (AMD EPYC).", "rev-vdW-DF2 single point on a slab in our DFT code, with a search for lower electronic states, 3 runs (64 to 79 atoms): 18 to 434 s each on 16 vCPUs (AMD EPYC, Intel Xeon).", "r²SCAN+rVV10 single point on a slab in our DFT code, with a search for lower electronic states, 2 runs (64 to 79 atoms): 115 to 422 s each on 16 vCPUs (AMD EPYC, Intel Xeon).", "optB88-vdW single point on a slab in our DFT code, with a search for lower electronic states, 2 runs (64 to 79 atoms): 35 to 80 s each on 16 vCPUs (AMD EPYC, Intel Xeon).", "RPBE single point on a slab in our DFT code, with a search for lower electronic states, 2 runs (64 to 79 atoms): 31 to 43 s each on 16 vCPUs (AMD EPYC).", "searches for saddles and their ends with a learned potential, and not DFT (79 atoms): 18 s on one shared H100.", "rev-vdW-DF2 force constants of an adsorbate by finite differences in our DFT code, 3 runs (79 atoms): 526 to 763 s each on 16 vCPUs (AMD EPYC, Intel Xeon)."]}